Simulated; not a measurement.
{"formula": "Ce3TiO7", "space_group": "Cmcm", "property": "relaxed structure and formation energy", "method": {"name": "r²SCAN+U (U = 1 eV on Ce and 1.4 eV on Ti)", "program": "dft", "known_error": "On oxides and halides of Ce and uranium in our tests, it missed measured formation enthalpies by 0.04 eV per atom on average."}, "notes": ["The hull is built from a list of measured and predicted phases of these elements, in the same method. Most of those were relaxed by a learned potential and then loosely by DFT, which in a few left the potential's cell as it was.", "The energies of the metals with a U, and of O₂, F₂ and Cl₂, each have a shift that is fitted to measured formation enthalpies.", "The states at the Fermi level are averaged over about 0.1 eV.", "A label such as Ce1 counts that element's sites, in the structure's order.", "The formation energy is relative to Ce's fitted energy, Ti's fitted energy and O₂'s fitted energy.", "The electrons with a U may settle in several states, and this is the lowest that a search found in this cell. The moment on Ce is the spin alone, without the orbital moment, which opposes the spin and is usually larger.", "r²SCAN+U can choose the wrong magnetic order, or give one to a crystal that really has none."], "caution": "Some of these results are doubtful; see the notes after them.", "structure": {"cell": {"a": 7.572, "b": 10.681, "c": 7.589}, "sites": [["Ce", "4a", 0, 0, 0], ["Ce", "8g", 0.2332, 0.2675, 0.25], ["Ti", "4b", 0, 0.5, 0], ["O", "4c", 0, 0.1368, 0.25], ["O", "4c", 0, 0.4404, 0.25], ["O", "4c", 0, 0.8695, 0.25], ["O", "16h", 0.1956, 0.3765, 0.5288]], "relaxed_in": "r²SCAN+U (U = 1 eV on Ce and 1.4 eV on Ti)", "before_relaxation": {"source": "a calculated one from the Alexandria database", "space_group": "C222_1", "cell": {"a": 7.643, "b": 10.729, "c": 7.586}, "sites": [["Ce", "4a", 0.0285, 0, 0], ["Ce", "8c", 0.2325, 0.2683, 0.7571], ["Ti", "4a", 0.5086, 0, 0], ["O", "4b", 0, 0.1286, 0.25], ["O", "4b", 0, 0.5617, 0.25], ["O", "4b", 0, 0.8638, 0.25], ["O", "8c", 0.1842, 0.3744, 0.037], ["O", "8c", 0.2083, 0.3768, 0.4773]]}}, "values": {"formation_energy_eV_per_atom": -3.703, "energy_above_hull_meV_per_atom": 31, "band_gap_eV": 0.0, "states_at_fermi_level_per_eV_per_atom": 1.11, "unenhanced_sommerfeld_coefficient_mJ_per_K2_per_mol_of_atoms": 2.61, "density_g_per_cm3": 6.28, "volume_Å3_per_atom": 13.95, "magnetic_order": "ferromagnetic", "kind_of_order_is_decided_in_this_method": false, "net_moment_μB_per_formula_unit": 2.0, "dimensions_of_bonding": 3, "is_polar": false, "nearest_neighbours_Å": {"Ti–O": 2.0, "Ce–O": 2.25}, "neighbours": {"Ce1": "8 O (2 at 2.35, 2 at 2.39 and 4 at 2.66 Å) [distorted CeO₈ cube]", "Ce2": "7 O at 2.25 to 2.55 Å", "Ti": "6 O at 2.00 Å [TiO₆ octahedron, angles 84 to 96°]", "O1 and O3": "4 Ce at 2.25 to 2.39 Å", "O2": "2 Ti at 2.00 Å (143° apart) and 2 Ce at 2.55 Å", "O4": "1 Ti at 2.00 Å and 3 Ce (1 at 2.34, 1 at 2.43 and 1 at 2.66 Å)"}, "shortest_distances_of_other_pairs_Å": {"Ce–Ce": 3.53, "Ce–Ti": 3.59, "Ti–Ti": 3.79}, "lowest_mixture_of_other_formulas": [{"formula": "Ce2TiO5", "space_group": "Pnma", "share_of_atoms": 0.727, "formation_energy_eV_per_atom": -3.721, "structure_is_from": "the Materials Project"}, {"formula": "CeO2", "space_group": "Fm-3m", "share_of_atoms": 0.273, "formation_energy_eV_per_atom": -3.768, "structure_is_from": "the Materials Project"}], "energy_above_that_mixture_meV_per_atom": 31}, "notes_on_the_results": {"notes": ["DFT reaches this structure both by itself and after a learned potential has taken the relaxation's first steps. No distortion of lower symmetry was looked for, except any that an order of spins or orbitals brings, so the crystal may be unstable against one.", "The crystal's relaxation began in space group C222_1 with 22 atoms in the primitive cell, and ended within 0.03 Å of the higher symmetry of space group Cmcm.", "Through its 8 O, Ce1 shares edges with 10 Ce and 2 Ti. Through its 7 O, Ce2 shares edges with 7 Ce and 2 Ti, and corners with 1 Ce and 2 Ti. Through its 6 O, Ti shares edges with 6 Ce, and corners with 4 Ce and 2 Ti (Ti–O–Ti 143°).", "No other structure of this formula was found to lie lower.", "The magnetic order is undecided, since the lowest states are too close to rank with confidence.", "Occupations of the f and d shells' natural orbitals, out of 1 for each spin, with U = 1 eV on Ce and 1.4 eV on Ti: Ce1, majority 0.88, 0.06, 0.03, 0.02 × 2, 0.01 × 2 and minority 0.05, 0.02 × 2, 0.01 × 3, 0.00; Ce2, majority 0.55, 0.08, 0.06, 0.04, 0.02 × 2, 0.01 and minority 0.06, 0.04 × 2, 0.02 × 2, 0.01 × 2; Ti, 0.30, 0.29, 0.16 × 2, 0.15 in both spins.", "Any gap is under 0.05 eV. Its Fermi level lies less than 0.1 eV below a gap of about 1.0 eV, with 2 holes between them for every 22 atoms.", "The crystal comes out as a metal with its U, which suits insulators: a U favours moments, and an order of charges or orbitals that would open a gap can be missed."]}, "run_times": {"relaxation_and_ground_state": ["The learned potential PET-MAD, first guess at the structure, which DFT may not use (22 atoms): 12 s on 4 vCPUs (AMD EPYC).", "r²SCAN+U single point, with its SCF unconverged (22 atoms, 36 k-points, spin-polarised): 8.3 min on 4 vCPUs (Intel Xeon).", "r²SCAN+U single point, 15 runs (spin-polarised): from 89 s to 12 min (both of those: 22 atoms, 90 k-points, light settings) on 16 vCPUs (Intel Xeon), summing to 65 min.", "r²SCAN+U single point, 6 runs (22 atoms): from 1.8 min (90 k-points, light settings) to 16 min (36 k-points, spin-polarised) on 4 vCPUs (Intel Xeon), summing to 30 min.", "r²SCAN+U search for the lowest filling of the orbitals, 3 runs (22 atoms, 8 k-points, spin-polarised, light settings): 1.7 to 7.0 min each on 4 vCPUs (Intel Xeon), summing to 11 min.", "r²SCAN+U relaxation, 9 runs (spin-polarised): from 4.5 min (22 atoms, 48 k-points, 7 steps) to 37 min (22 atoms, 128 k-points, 11 steps) on 16 vCPUs (Intel Xeon), summing to 2.6 h.", "r²SCAN+U relaxation (44 atoms, 72 k-points, spin-polarised, 16 steps): 3.0 h on 32 vCPUs (Intel Xeon).", "r²SCAN+U relaxation, with its SCF unconverged, 2 runs (spin-polarised): 6.2 min (22 atoms, 128 k-points) and 11 min (44 atoms, 72 k-points) on 16 vCPUs (Intel Xeon).", "r²SCAN+U single point with band energies, 2 runs (22 atoms, 300 k-points, spin-polarised): 8.7 min (bands at 4 k-points) and 9.4 min (bands at 140 k-points) on 16 vCPUs (Intel Xeon).", "Together these used 168 vCPU-hours."]}}